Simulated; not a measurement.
{"formula": "In2UI8", "space_group": "C2/m", "property": "Bader charges", "method": {"name": "r²SCAN+rVV10, with Bader's analysis of the density", "program": "our DFT code", "known_error": "In our tests on over 100 crystals, our DFT code's and VASP's mean charges of an element differed by 0.01 e in the median, and by about 0.3 e at most, in perchlorates, where our DFT code's match a calculation with all the electrons."}, "notes": ["A Bader charge is not an oxidation state: in a salt it's usually smaller, and in an alloy it also counts how the atoms share the space.", "Our own script averages the atoms' charges, and gives any maximum of the density on a bond between two like atoms of a non-metal or metalloid to those atoms.", "The values leave out spin–orbit coupling.", "The remaining notes are on the crystal's structure and ground state.", "A partly filled 5f shell has several states in r²SCAN, and a calculation can end in one that is up to 0.1 eV per atom above the lowest, with another gap and another ranking of the magnetic orders.", "The ground state's moments on uranium are the spins alone, without the orbital moments that spin–orbit coupling brings. The real moments on uranium, and their order, may be quite different, or they may vanish.", "r²SCAN puts the filled 5f levels of uranium too high and the empty ones too low, so the real gap may be much wider than r²SCAN's, as it was by 1.5 to 2 eV in our tests of three dioxides.", "With spin–orbit coupling a gap in r²SCAN+rVV10 is usually too narrow, so it needn't be nearer the real one than the gap without.", "r²SCAN+rVV10 can choose the wrong magnetic order, or give one to a crystal that really has none."], "caution": "The crystal's structure or ground state is in some doubt; see the notes after the results.", "values": {"mean_charges_e": {"In": 0.83, "U": 1.98, "I": -0.46}, "mean_basin_volumes_Å3": {"In": 26.2, "U": 22.3, "I": 51.3}}, "structure": {"cell": {"a": 14.055, "b": 9.064, "c": 9.829, "beta": 124.53}, "sites": [["In", "4i", 0.0913, 0, 0.6636], ["U", "2a", 0, 0, 0], ["I", "4i", 0.2386, 0, 0.2854], ["I", "4i", 0.3136, 0, 0.765], ["I", "8j", 0.0651, 0.2347, 0.8346]], "relaxed_in": "r²SCAN+rVV10", "starting_structure": "a calculated one from the Alexandria database"}, "ground_state": {"method": "r²SCAN+rVV10", "program": "our DFT code", "energy_above_hull_meV_per_atom": 86, "magnetic_order": "antiferromagnetic", "kind_of_order_is_decided_in_this_method": false}, "notes_on_the_results": {"notes": ["The basins leave out 6% of the cell, where the density is under 0.001 electrons per bohr³.", "The remaining notes are on the crystal's structure and ground state.", "The crystal's relaxation moved far from the starting structure.", "The magnetic order is undecided, since the lowest states are too close to rank with confidence.", "The ground state's band edges weren't searched for again with spin–orbit coupling, so its gap with that may be too wide."]}, "run_times": {"this_property": ["Our DFT code, r²SCAN+rVV10 single point with Bader charges (22 atoms, 40 k-points, spin-polarised): 4.8 min on 16 vCPUs (Intel Xeon)."]}}